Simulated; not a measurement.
{"formula": "Sc2MnSnC", "space_group": "P4/mmm", "property": "Mössbauer parameters", "of": {"nucleus": "119Sn"}, "method": {"name": "r²SCAN", "program": "dft", "known_error": "In our tests its isomer shifts missed 27 measured ones by 0.12 mm/s on average, and its splittings were typically a quarter off, and too large for tin(II)."}, "notes": ["The parameters are for atoms at rest. Velocities are for the γ ray of 23.87 keV. The splitting has the sign of eQVzz, for the excited level's tabulated quadrupole moment Q of −132 mb (Stone, IAEA, INDC(NDS)-0833, 2021).", "The hyperfine field rests on the calculated magnetic order, leaves out its orbital and dipolar parts, and isn't given as a value. At Sb in Pd₂MnSb it was 15% too large (Phys. Rev. C 13, OSTI 7362589).", "The isomer shift is against CaSnO₃ or SnO₂, from the density at the nucleus by a straight line that is fitted to the measured shifts of 27 sites. How well it ranks similar crystals hasn't been tested.", "Spin–orbit coupling is left out, which can move the gradients at and beside Sn. In our tests it moved some heavy elements' by next to nothing, and Bi's in Bi₂Se₃ by over half.", "The gradients are those of the magnetic state, whose order, uneven filling of the orbitals or slight distortion can give a site a gradient or an asymmetry that the structure's symmetry forbids.", "The remaining notes are on the crystal's structure and ground state.", "r²SCAN can give a metal moments that are too large, or that the real one lacks, and can choose the wrong order."], "caution": "The crystal's structure or ground state is in some doubt; see the notes after the results.", "structure": {"cell": {"a": 4.568, "c": 4.097}, "sites": [["Sc", "2e", 0, 0.5, 0.5], ["Mn", "1a", 0, 0, 0], ["Sn", "1c", 0.5, 0.5, 0], ["C", "1b", 0, 0, 0.5]], "relaxed_in": "r²SCAN", "starting_structure": "a calculated one from the Alexandria database"}, "values": {"sites": {"Sn": {"isomer_shift_mm_per_s": 1.76, "quadrupole_splitting_mm_per_s": 0.67, "Vzz_1e21_V_per_m2": -7.99, "asymmetry": 0.22, "Vzz_axis": "along c", "contact_hyperfine_field_T": null}}}, "ground_state": {"method": "r²SCAN", "program": "dft", "energy_above_hull_meV_per_atom": 0, "magnetic_order": "antiferromagnetic"}, "notes_on_the_results": {"notes": ["At Sn the calculation gives a contact hyperfine field of zero.", "By Löwdin's projections, Sn's valence shell holds 1.45 s and 3.49 p electrons, of which the p orbital along the axis of Vzz holds 1.16 electrons, and the two across it 1.16 each on average. These counts move charge from anions to cations, so they compare only between sites with like neighbours, and to about 0.03 electron. In our tests an imbalance of under 0.2 electron followed the gradient poorly. In a few test crystals an s electron was worth about +3.6 mm/s of shift, and a p electron −0.4.", "The remaining notes are on the crystal's structure and ground state.", "In its magnetic order, a distortion strains the crystal by up to 0.3%, which is averaged out in the structure that is given."]}, "run_times": {"this_property": ["r²SCAN single point with electric field gradients, 2 runs (10 atoms, spin-polarised): 44 s (1,134 k-points) and 67 s (2,420 k-points) on 16 vCPUs (AMD EPYC).", "r²SCAN single point (10 atoms, 512 k-points, spin-polarised): 29 s on 16 vCPUs (AMD EPYC).", "Together these used 37 vCPU-minutes."]}}